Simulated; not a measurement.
{"formula": "Sr2Ag4InBi3", "space_group": "P-4m2", "property": "plasma frequency and Fermi velocity", "method": {"name": "r²SCAN+rVV10", "program": "The DFT code and BoltzTraP2 26.3.1", "known_error": "In our tests on 28 metals, its plasma frequencies missed the measured ones by 13% in the median and were mostly too high, most of all in the magnets Fe and FeSn, at 1.7 and 2.6 times the measured."}, "notes": ["BoltzTraP2 interpolated the bands from 528 irreducible k-points. The sums over the Fermi surface are at 300 K, without spin–orbit coupling. The plasma frequency is Drude's, unscreened. All electrons are taken to have one mean free path λ, which isn't calculated. Correlations that make electrons heavier are left out."], "values": {"plasma_frequency_eV": 3.46, "rms_fermi_velocity_1e5_m_per_s": 6.89, "resistivity_times_mean_free_path_1e-16_ohm_m2": 29.5, "lowest_plasma_frequency_eV": 1.63, "highest_plasma_frequency_eV": 4.08, "resistivity_times_mean_free_path_along_best_axis_1e-16_ohm_m2": 21.6, "resistivity_times_mean_free_path_along_worst_axis_1e-16_ohm_m2": 111}, "structure": {"cell": {"a": 4.655, "c": 12.403}, "sites": [["Sr", "2g", 0, 0.5, 0.2408], ["Ag", "1a", 0, 0, 0], ["Ag", "1b", 0.5, 0.5, 0], ["Ag", "2g", 0, 0.5, 0.6381], ["In", "1c", 0.5, 0.5, 0.5], ["Bi", "1d", 0, 0, 0.5], ["Bi", "2g", 0, 0.5, 0.8611]], "relaxed_in": "r²SCAN+rVV10", "starting_structure": "a calculated one from the Alexandria database"}, "ground_state": {"method": "r²SCAN+rVV10", "program": "dft", "energy_above_hull_meV_per_atom": 79, "magnetic_order": "none"}, "notes_on_the_results": {"notes": ["The plasma frequency is 4.08 eV in the ab plane and 1.63 along c, with a root mean square of 3.46. On their own k-mesh, these sums have 0.26 states per eV and atom at the Fermi level.", "The resistivity times λ is 21.6 × 10⁻¹⁶ Ω m² in the ab plane and 111 along c, with a harmonic mean of 29.5."]}, "run_times": {"this_property": ["r²SCAN+rVV10 single point with band energies, 7 runs (10 atoms, 196 k-points): from 10 s (bands at 40 k-points) to 50 s (bands at 320 k-points) on 16 vCPUs (AMD EPYC), summing to 3.6 min.", "BoltzTraP2, band interpolation and Boltzmann transport, 4 runs (10 atoms, 4 bands): from 3 s (40 irreducible k-points) to 5 s (528 irreducible k-points) on 4 vCPUs (AMD EPYC), summing to 15 s.", "Together these used 59 vCPU-minutes."]}}